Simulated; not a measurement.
{"formula": "C9H18N2O2", "space_group": "P-1", "property": "band gap", "method": {"name": "HSE06, without phonons or spin–orbit coupling, but for the values that name the coupling", "program": "dft", "known_error": "In our tests on crystals of molecules or rare-gas atoms, HSE06's gap was 2 to 4.6 eV narrower than our G₀W₀'s and 3.8 narrower than one measured band gap, though 0.3 above one edge of absorption."}, "notes": ["Coordinates of k are in the reciprocal axes of the conventional cell."], "structure": {"cell": {"a": 4.855, "b": 8.549, "c": 11.921, "alpha": 91.11, "beta": 93.38, "gamma": 91.57}, "sites": [["C", "2i", 0.0556, 0.3888, 0.294], ["C", "2i", 0.0707, 0.1082, 0.3576], ["C", "2i", 0.0934, 0.6614, 0.9089], ["C", "2i", 0.104, 0.7467, 0.6553], ["C", "2i", 0.1491, 0.3566, 0.1756], ["C", "2i", 0.203, 0.6954, 0.5416], ["C", "2i", 0.3091, 0.8515, 0.051], ["C", "2i", 0.3066, 0.2106, 0.8202], ["C", "2i", 0.4366, 0.2428, 0.7096], ["H", "2i", 0.0298, 0.1157, 0.055], ["H", "2i", 0.0709, 0.5071, 0.7078], ["H", "2i", 0.0455, 0.9861, 0.6045], ["H", "2i", 0.0271, 0.6605, 0.4841], ["H", "2i", 0.1387, 0.0646, 0.2774], ["H", "2i", 0.1267, 0.2824, 0.8293], ["H", "2i", 0.2383, 0.4178, 0.3497], ["H", "2i", 0.2549, 0.1349, 0.4129], ["H", "2i", 0.2721, 0.4567, 0.1489], ["H", "2i", 0.2791, 0.2547, 0.173], ["H", "2i", 0.2414, 0.0878, 0.8241], ["H", "2i", 0.2859, 0.7771, 0.7117], ["H", "2i", 0.29, 0.2154, 0.6385], ["H", "2i", 0.3158, 0.7902, 0.5026], ["H", "2i", 0.3377, 0.5952, 0.5489], ["H", "2i", 0.3824, 0.8285, 0.2988], ["H", "2i", 0.5009, 0.3659, 0.7052], ["H", "2i", 0.5046, 0.6454, 0.0448], ["O", "2i", 0.2555, 0.5551, 0.9256], ["O", "2i", 0.2868, 0.9831, 0.0945], ["N", "2i", 0.1183, 0.8031, 0.9639], ["N", "2i", 0.5032, 0.7521, 0.0838]], "relaxed_in": "r²SCAN+rVV10", "starting_structure": "a measured one from the Crystallography Open Database"}, "values": {"band_gap_eV": 5.68, "gap_type": "indirect", "valence_top_at": "zone-boundary point k = (0, 0.5, −0.5)", "conduction_bottom_at": "zone-boundary point k = (−0.5, 0.5, 0.5)", "least_direct_gap_eV": 5.76, "least_direct_gap_at": "zone-boundary point k = (−0.5, 0.5, 0.5)", "band_gap_with_spin_orbit_eV": 5.68}, "ground_state": {"method": "r²SCAN+rVV10", "program": "dft", "energy_above_hull_meV_per_atom": 70, "band_gap_eV": 4.57, "magnetic_order": "none"}, "notes_on_the_results": {"notes": ["Spin–orbit coupling doesn't change the gap in r²SCAN on this structure, and so is taken not to change HSE06's.", "The remaining notes are on the crystal's structure and ground state.", "Its volume ends 6% smaller than in the measured structure from which it began. The calculation leaves out thermal and zero-point expansion."]}, "run_times": {"this_property": ["HSE06 single point with band energies (62 atoms, 12 k-points, bands at 5 k-points): 26 s on 16 vCPUs (AMD EPYC).", "r²SCAN single point, 2 runs (62 atoms): 8 s (20 k-points) and 18 s (96 k-points) on 16 vCPUs (AMD EPYC).", "r²SCAN single point with band energies, 3 runs (62 atoms, 20 k-points): from 15 s (bands at 81 k-points) to 21 s (bands at 60 k-points) on 16 vCPUs (AMD EPYC), summing to 51 s.", "r²SCAN+SOC single point with band energies (62 atoms, 20 k-points, with a search for the band edges over many further k-points): 22 s on 16 vCPUs (AMD EPYC).", "Together these used 33 vCPU-minutes.", "Of these, the runs added for a study of the band edges with spin–orbit coupling (methods run: r²SCAN, r²SCAN+SOC) used 26 vCPU-minutes.", "A calculation may also rest on runs that weren't added for it."]}}